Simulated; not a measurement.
{"formula": "Y3Fe2Sn4", "space_group": "P-1", "property": "Bader charges", "method": {"name": "r²SCAN, with Bader's analysis of the density", "program": "our DFT code", "known_error": "In our tests on over 100 crystals, our DFT code's and VASP's mean charges of an element differed by 0.01 e in the median, and by about 0.3 e at most, in perchlorates, where our DFT code's match a calculation with all the electrons."}, "notes": ["Sites are numbered by element in the order of the structure's list, and are given only where an element's atoms differ by 0.05 e or more.", "A Bader charge is not an oxidation state: in a salt it's usually smaller, and in an alloy it also counts how the atoms share the space.", "Our own script averages the atoms' charges, and gives any maximum of the density on a bond between two like atoms of a non-metal or metalloid to those atoms.", "Electrons between the atoms, as in an electride, count as an atom's unless the density has a maximum there.", "The values leave out spin–orbit coupling.", "The remaining notes are on the crystal's structure and ground state.", "r²SCAN puts the magnetic metals Cr, Fe and Co too low in energy beside many of their compounds, so one that has been made can seem unstable, most of all where that element is among its competing phases.", "r²SCAN can give a metal moments that are too large, or that the real one lacks, and can choose the wrong order."], "caution": "The crystal's structure or ground state is in some doubt; see the notes after the results.", "structure": {"cell": {"a": 4.399, "b": 6.209, "c": 8.617, "alpha": 105.56, "beta": 90.43, "gamma": 109.62}, "sites": [["Y", "1a", 0, 0, 0], ["Y", "2i", 0.3657, 0.7456, 0.3079], ["Fe", "2i", 0.3417, 0.5858, 0.601], ["Sn", "2i", 0.0533, 0.161, 0.3846], ["Sn", "2i", 0.3012, 0.5934, 0.9147]], "relaxed_in": "r²SCAN", "starting_structure": "a guess, made by putting other elements into a structure that a learned potential had relaxed, and scaling its cell"}, "values": {"mean_charges_e": {"Y": 1.58, "Fe": -0.2, "Sn": -1.09}, "charges_of_unlike_sites_e": {"Sn1": -1.04, "Sn2": -1.14}, "mean_basin_volumes_Å3": {"Y": 17.4, "Fe": 16.2, "Sn": 31.9}}, "ground_state": {"method": "r²SCAN", "program": "our DFT code", "energy_above_hull_meV_per_atom": 85, "magnetic_order": "antiferromagnetic"}, "notes_on_the_results": {"notes": ["The remaining notes are on the crystal's structure and ground state.", "The crystal's relaxation began in space group C2/m with 9 atoms in the primitive cell, and didn't keep that symmetry.", "Against the structure on which the magnetic orders were first compared, the lowest one's relaxation strains the crystal by up to 2.7% and shifts atoms by up to 0.25 Å."]}, "run_times": {"this_property": ["Our DFT code, r²SCAN single point with Bader charges (18 atoms, 240 k-points, spin-polarised): 80 s on 16 vCPUs (AMD EPYC)."]}}